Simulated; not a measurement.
{"material": "amorphous Ge₃₉Se₆₁", "nominal_atomic_percent": {"Ge": 39.0, "Se": 61.0}, "how_its_cells_were_made": "A learned potential (a NEP) cooled 6 melts of about 100 atoms (starting temperature 1200 K) at 0.7 K/ps, under 0.3 GPa, and another, PET-MAD, annealed them. VASP, in r²SCAN+rVV10 without spin, then relaxed each glass's atoms and volume at 0 K. The melts were cooled under a load, which was chosen to bring six trial glasses near their measured densities. So fast a quench leaves more disorder than a real glass has, and the composition may really crystallise or unmix.", "cell": "Number 4 of 6. One cell's values scatter about the glass's.", "atoms_in_the_cell": {"Ge": 39, "Se": 61}, "structure": {"method": "A learned potential's quench, last relaxed in r²SCAN+rVV10 by our DFT code.", "cubic_cell_side_angstrom": 14.345, "positions_angstrom": {"Ge": [[4.98, 4.68, 2.98], [11.95, 2.53, 13.93], [10.3, 3.22, 6.44], [13.14, 2.97, 3.88], [7.32, 12.57, 11.83], [0.15, 4.45, 6.45], [13.6, 5.71, 13.42], [10.68, 13.62, 10.32], [10.87, 2.26, 2.69], [5.2, 9.57, 2.93], [0.03, 14.2, 1.66], [4.27, 7.5, 4.25], [2.67, 4.09, 9.07], [5.0, 9.89, 13.56], [8.95, 13.66, 4.2], [8.29, 2.56, 3.4], [3.09, 7.66, 8.03], [12.23, 6.4, 5.46], [0.81, 9.48, 5.6], [8.26, 8.8, 13.13], [2.97, 11.33, 7.55], [4.18, 13.92, 8.46], [7.99, 10.13, 4.35], [5.18, 6.29, 10.45], [0.61, 11.19, 2.47], [7.04, 1.1, 6.81], [9.5, 2.56, 9.55], [4.14, 12.81, 11.92], [10.41, 9.96, 10.38], [10.89, 9.77, 6.54], [6.48, 3.47, 11.6], [0.9, 2.85, 12.28], [6.12, 11.47, 0.84], [11.68, 8.01, 13.12], [8.83, 2.28, 11.93], [5.96, 2.35, 0.6], [13.29, 11.32, 8.33], [1.8, 3.31, 1.38], [1.83, 11.23, 13.99]], "Se": [[5.4, 5.51, 5.14], [1.88, 6.27, 9.59], [4.83, 3.73, 13.24], [7.34, 0.35, 2.82], [8.2, 13.42, 6.45], [1.44, 5.12, 12.76], [12.94, 4.26, 0.86], [5.24, 11.86, 8.06], [13.39, 6.23, 7.57], [0.81, 1.77, 3.22], [7.45, 8.47, 2.79], [9.74, 3.45, 13.79], [2.24, 7.32, 5.81], [12.0, 8.65, 4.72], [12.93, 2.44, 11.8], [1.9, 13.33, 8.3], [13.63, 7.81, 0.13], [4.69, 0.37, 10.66], [4.66, 1.07, 6.7], [2.72, 11.01, 5.28], [12.82, 12.68, 10.42], [10.28, 5.25, 4.94], [8.73, 8.37, 10.81], [9.13, 11.86, 9.68], [5.27, 10.78, 11.27], [1.82, 12.58, 12.05], [2.38, 3.71, 6.73], [6.16, 7.8, 13.49], [2.07, 9.62, 8.93], [10.05, 4.56, 8.53], [1.39, 2.33, 9.99], [7.46, 3.13, 5.71], [11.85, 9.01, 8.67], [5.37, 13.5, 13.85], [5.93, 11.14, 4.67], [9.69, 11.54, 3.44], [14.13, 5.34, 4.17], [8.59, 9.34, 6.57], [7.56, 5.44, 10.98], [8.31, 11.15, 13.71], [11.95, 10.17, 12.15], [11.93, 0.6, 0.98], [11.99, 6.08, 11.73], [0.92, 8.98, 3.14], [5.4, 7.5, 8.18], [2.71, 12.19, 1.64], [10.95, 0.55, 4.45], [3.57, 6.36, 2.16], [2.76, 9.09, 13.61], [11.58, 12.0, 6.67], [1.77, 1.49, 13.96], [13.66, 12.73, 3.63], [4.11, 2.48, 2.4], [13.92, 11.16, 0.28], [11.16, 1.02, 8.85], [7.45, 1.38, 9.13], [5.04, 3.94, 9.39], [13.09, 2.56, 6.34], [7.12, 4.29, 1.91], [9.82, 7.79, 0.23], [9.67, 0.04, 12.39]]}}, "density": {"method": "The volume that VASP's r²SCAN+rVV10 gave after the learned potential's quench.", "known_error": "It was about 4% under the measured density in 32 chalcogenide glasses and films.", "g_per_cm3": 4.3}, "thermal_conductivity": {"method": "Calculated by the harmonic theory of Allen and Feldman, in r²SCAN+rVV10 without spin, by our plane-wave PAW DFT code. That relaxed the cell's atoms again at its volume, to 0.003 eV/Å, and found its force constants by perturbation theory, at 300 eV and Γ. They were interpolated to 4×4×4 wavevectors. The long-ranged forces of the Born charges are left out in this cell, where the filled and empty levels at that k-point, which may be a defect's, lie within 0.5 eV, and the levels there are smeared by 0.05 eV. A mode's diffusivity sums its couplings to the others by the heat flux, and we gave that sum's delta function a Gaussian's standard deviation of 0.41 meV, which is four spacings of the lower half of the modes. The modes have Bose–Einstein statistics, and the structure is frozen at every temperature. Anharmonicity, the long free paths of sound waves, any electrons' heat and a film's interfaces are left out.", "known_error": "It usually reads low, and it failed its check on changes. For about 35 chalcogenide glasses and films at room temperature, it gave a median of about 0.75 of the measured value, and 0.6 to 1.15 for eight in ten. Most bulk selenides read about 0.7, as did Ge₂Sb₂Te₅, the best-measured film, while one laboratory's films and two Te-rich glasses mostly read high. It followed the changes among bulk Ge–Ga–Se glasses, but among like tellurides it did worse than assuming none. Other temperatures are unchecked, and many such glasses soften or crystallise below 600 K.", "at_300_k_w_per_m_k": 0.16, "along_x_y_and_z_at_300_k_w_per_m_k": [0.164, 0.165, 0.152], "by_temperature_w_per_m_k": {"100 K": 0.143, "150 K": 0.153, "200 K": 0.157, "250 K": 0.159, "300 K": 0.16, "400 K": 0.162, "500 K": 0.162, "600 K": 0.163}}, "run_times": ["r²SCAN+rVV10 relaxation, perturbation theory and Allen–Feldman sums in our DFT code (100 atoms): 900 s on 16 vCPUs (AMD EPYC)."]}